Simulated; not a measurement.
{"formula": "LaPd3Sn2", "space_group": "C2/m", "property": "plasma frequency and Fermi velocity", "method": {"name": "r²SCAN", "program": "The DFT code and BoltzTraP2 26.3.1", "known_error": "In our tests on 28 metals, its plasma frequencies missed the measured ones by 13% in the median and were mostly too high, most of all in the magnets Fe and FeSn, at 1.7 and 2.6 times the measured."}, "notes": ["BoltzTraP2 interpolated the bands from 9546 irreducible k-points. The sums over the Fermi surface are at 300 K, without spin–orbit coupling. The plasma frequency is Drude's, unscreened. All electrons are taken to have one mean free path λ, which isn't calculated. Correlations that make electrons heavier are left out."], "caution": "The crystal's structure or ground state is in some doubt; see the notes after the results.", "structure": {"cell": {"a": 17.582, "b": 4.351, "c": 10.519, "beta": 108.14}, "sites": [["La", "2a", 0, 0, 0], ["La", "4i", 0.1565, 0, 0.6977], ["Pd", "2d", 0, 0.5, 0.5], ["Pd", "4i", 0.0446, 0, 0.3392], ["Pd", "4i", 0.2146, 0, 0.3881], ["Pd", "4i", 0.3221, 0, 0.0347], ["Pd", "4i", 0.3808, 0, 0.8105], ["Sn", "4i", 0.1985, 0, 0.1273], ["Sn", "4i", 0.3606, 0, 0.5505], ["Sn", "4i", 0.4652, 0, 0.2235]], "relaxed_in": "r²SCAN", "starting_structure": "a calculated one from the Alexandria database"}, "values": {"plasma_frequency_eV": 2.8, "rms_fermi_velocity_1e5_m_per_s": 3.69, "resistivity_times_mean_free_path_1e-16_ohm_m2": 25.2, "lowest_plasma_frequency_eV": 2.4, "highest_plasma_frequency_eV": 3.26, "resistivity_times_mean_free_path_along_best_axis_1e-16_ohm_m2": 19.3, "resistivity_times_mean_free_path_along_worst_axis_1e-16_ohm_m2": 32.1}, "ground_state": {"method": "r²SCAN", "program": "dft", "energy_above_hull_meV_per_atom": 35, "magnetic_order": "none"}, "notes_on_the_results": {"notes": ["The plasma frequency is 3.26 eV along b, 2.68 at 18° from the normal to the bc plane and 2.40 at 18° from c, with a root mean square of 2.80. On their own k-mesh, these sums have 0.47 states per eV and atom at the Fermi level.", "The resistivity times λ is 19.3 × 10⁻¹⁶ Ω m² along b, 27.6 at 19° from the normal to the bc plane and 32.1 at 19° from c, with a harmonic mean of 25.2.", "The remaining notes are on the crystal's structure and ground state.", "The crystal lies 35 meV per atom above another structure of this formula, one built by analogy with a form of CePd₃In₂, in space group Pnma."]}, "run_times": {"this_property": ["r²SCAN single point with band energies, 29 runs (18 atoms, 120 k-points): from 22 s (bands at 64 k-points) to 1.9 min (bands at 681 k-points) on 16 vCPUs, summing to 36 min.", "BoltzTraP2, band interpolation and Boltzmann transport, 4 runs (18 atoms, 10 bands): from 3 s (64 irreducible k-points) to 9 s (1,171 irreducible k-points) on 4 vCPUs (AMD EPYC), summing to 18 s.", "BoltzTraP2, band interpolation and Boltzmann transport, 2 runs (18 atoms, 10 bands): 27 s (3,326 irreducible k-points) and 5.0 min (9,546 irreducible k-points) on 32 vCPUs.", "Together these used 13 vCPU-hours."]}}